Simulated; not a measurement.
{"material": "amorphous Sb₁₇Ge₉Se₇₄", "nominal_atomic_percent": {"Ge": 9.0, "Sb": 17.0, "Se": 74.0}, "how_its_cells_were_made": "A learned potential (a NEP) cooled 6 melts of about 100 atoms (starting temperature 1200 K) at 0.7 K/ps, under 0.3 GPa, and another, PET-MAD, annealed them. VASP, in r²SCAN+rVV10 without spin, then relaxed each glass's atoms and volume at 0 K. The melts were cooled under a load, which was chosen to bring six trial glasses near their measured densities. So fast a quench leaves more disorder than a real glass has, and the composition may really crystallise or unmix.", "cell": "Number 1 of 6. One cell's values scatter about the glass's.", "atoms_in_the_cell": {"Ge": 9, "Sb": 16, "Se": 72}, "structure": {"method": "A learned potential's quench, last relaxed in r²SCAN+rVV10 by our DFT code.", "cubic_cell_side_angstrom": 14.307, "positions_angstrom": {"Ge": [[9.72, 4.73, 8.41], [3.49, 14.07, 1.1], [5.31, 9.13, 0.6], [11.35, 12.11, 0.33], [1.17, 6.12, 13.34], [14.24, 14.23, 0.67], [0.75, 11.49, 8.72], [9.74, 1.92, 10.49], [9.14, 13.46, 12.36]], "Sb": [[10.2, 4.88, 4.57], [13.45, 3.6, 0.44], [6.12, 2.38, 14.3], [11.67, 11.99, 4.73], [0.88, 3.22, 4.15], [7.35, 12.22, 4.14], [11.87, 6.6, 12.32], [14.28, 10.53, 2.09], [4.63, 10.67, 7.91], [3.18, 7.12, 3.0], [5.68, 6.45, 7.04], [7.11, 1.54, 8.58], [1.25, 2.75, 7.96], [6.31, 3.97, 3.43], [8.81, 9.09, 5.4], [8.68, 7.42, 0.28]], "Se": [[3.28, 7.13, 12.89], [2.36, 9.24, 4.4], [10.68, 6.17, 6.81], [11.35, 3.43, 9.6], [8.62, 11.55, 6.28], [9.74, 0.89, 4.86], [2.77, 12.61, 8.26], [6.86, 13.91, 11.79], [11.83, 0.3, 5.69], [7.9, 5.99, 4.03], [0.1, 6.77, 4.95], [8.31, 8.14, 9.39], [12.57, 7.4, 9.92], [6.34, 11.67, 11.27], [11.84, 10.8, 7.13], [7.65, 2.92, 10.84], [9.25, 13.8, 3.06], [2.93, 11.08, 11.32], [6.1, 7.36, 9.5], [13.37, 6.79, 2.84], [3.33, 6.15, 8.21], [14.28, 1.58, 13.29], [10.24, 11.79, 11.09], [1.59, 0.52, 2.3], [8.08, 3.56, 7.14], [3.45, 14.28, 13.04], [12.21, 11.95, 12.41], [4.62, 14.22, 5.61], [3.83, 2.57, 7.71], [10.28, 8.55, 12.86], [0.79, 1.24, 5.87], [9.0, 12.36, 0.19], [8.36, 10.0, 3.03], [0.74, 4.96, 11.29], [3.7, 11.85, 1.93], [11.04, 7.02, 3.19], [13.76, 0.14, 10.3], [13.0, 2.62, 2.79], [0.47, 12.06, 14.21], [14.21, 12.12, 4.13], [5.75, 11.46, 0.81], [4.04, 5.38, 4.66], [11.75, 10.21, 1.7], [5.43, 4.67, 1.1], [8.42, 2.56, 2.13], [1.59, 0.96, 9.81], [0.58, 7.02, 10.13], [3.0, 9.05, 14.25], [11.55, 9.18, 5.37], [0.22, 9.72, 7.2], [3.72, 2.3, 13.15], [4.06, 9.36, 10.23], [9.28, 6.2, 10.27], [1.51, 4.6, 0.83], [10.51, 1.08, 12.56], [9.89, 4.02, 1.07], [5.58, 8.08, 2.69], [6.89, 11.65, 8.96], [13.33, 13.14, 8.38], [4.53, 11.92, 5.4], [13.8, 7.73, 13.74], [9.34, 0.26, 8.84], [0.67, 10.61, 10.94], [13.78, 4.66, 5.8], [6.92, 0.37, 5.83], [4.19, 4.26, 9.33], [8.85, 5.01, 13.51], [5.42, 0.8, 1.98], [2.48, 8.9, 6.75], [6.74, 8.44, 13.18], [5.72, 8.88, 6.13], [12.03, 14.09, 1.5]]}}, "density": {"method": "The volume that VASP's r²SCAN+rVV10 gave after the learned potential's quench.", "known_error": "It was about 4% under the measured density in 32 chalcogenide glasses and films.", "g_per_cm3": 4.7}, "thermal_conductivity": {"method": "Calculated by the harmonic theory of Allen and Feldman, in r²SCAN+rVV10 without spin, by our plane-wave PAW DFT code. That relaxed the cell's atoms again at its volume, to 0.003 eV/Å, and found its force constants by perturbation theory, at 300 eV and Γ. They were interpolated to 4×4×4 wavevectors. The long-ranged forces of the Born charges are left out in this cell, where the filled and empty levels at that k-point, which may be a defect's, lie within 0.5 eV, and the levels there are smeared by 0.05 eV. A mode's diffusivity sums its couplings to the others by the heat flux, and we gave that sum's delta function a Gaussian's standard deviation of 0.36 meV, which is four spacings of the lower half of the modes. The modes have Bose–Einstein statistics, and the structure is frozen at every temperature. Anharmonicity, the long free paths of sound waves, any electrons' heat and a film's interfaces are left out.", "known_error": "It usually reads low, and it failed its check on changes. For about 35 chalcogenide glasses and films at room temperature, it gave a median of about 0.75 of the measured value, and 0.6 to 1.15 for eight in ten. Most bulk selenides read about 0.7, as did Ge₂Sb₂Te₅, the best-measured film, while one laboratory's films and two Te-rich glasses mostly read high. It followed the changes among bulk Ge–Ga–Se glasses, but among like tellurides it did worse than assuming none. Other temperatures are unchecked, and many such glasses soften or crystallise below 600 K.", "at_300_k_w_per_m_k": 0.138, "along_x_y_and_z_at_300_k_w_per_m_k": [0.154, 0.14, 0.121], "by_temperature_w_per_m_k": {"100 K": 0.128, "150 K": 0.134, "200 K": 0.137, "250 K": 0.138, "300 K": 0.138, "400 K": 0.139, "500 K": 0.139, "600 K": 0.14}}, "run_times": ["r²SCAN+rVV10 relaxation, perturbation theory and Allen–Feldman sums in our DFT code (97 atoms): 894 s on 16 vCPUs (AMD EPYC)."]}